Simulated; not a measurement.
{"formula": "RuPdGaAl", "space_group": "Pmmm", "property": "optical response and colour of a metal", "method": {"name": "r²SCAN", "program": "dft", "known_error": "In our tests on 21 metals, its reflectance near 633 nm missed the measured one by 4 percentage points in the median, but by 19 to 28 in copper, TiN and AuAl₂, and in an earlier test by 38 in VN."}, "notes": ["The spectrum is that of independent particles, without local fields or spin–orbit coupling. The free electrons' damping isn't calculated, but taken as 0.1 eV. The transitions between bands are smeared by 0.1 eV, and their lifetimes, which would smooth peaks and dips, are left out.", "A reflectance is a flat surface's at normal incidence, and the colour is that of its mirror reflection in daylight. They and ε are means over polarisations. The film is free-standing and has that mean ε, and the sunlight is AM1.5G. The sphere is far smaller than the wavelength, and a value for a range is a mean over photon energy.", "The lowest plasmon is taken as the first energy at which ε₁ rises through zero with an ε₂ under 2, or under 5 if that zero is sharp. The strongest peak of energy loss can lie far higher. Over 8 eV ε₁ often grazes zero, so the plasmon can be many eV wide, and another zero could have counted. Its energy hasn't been tested against measurement."], "values": {"unscreened_plasma_energy_of_free_electrons_eV": 5.01, "least_unscreened_plasma_energy_over_polarisations_eV": 4.86, "polarisation_of_plasmon_and_onset": "none, as they are those of the mean ε", "lowest_plasmon_eV": 19.53, "interband_onset_eV": null, "reflectance_percent": {"450 nm": 44, "550 nm": 44, "633 nm": 55, "650 nm": 55}, "permittivity_at_633_nm": {"ε1": -0.91, "ε2": 17}, "interband_ε2": {"0.5 eV": 9.0, "0.75 eV": 15, "1 eV": 17, "1.25 eV": 16, "1.5 eV": 20, "2 eV": 16, "3 eV": 11, "5 eV": 7.3}, "plasmonic_quality_−ε1/ε2_at_633_nm": 0.05, "colour_CIELAB": {"L*": 74, "a*": 7, "b*": 4, "C*": 8}, "sunlight_absorbed_by_an_opaque_piece_percent": 48, "daylight_through_a_10_nm_film_percent": 32, "width_of_hyperbolic_range_eV": 0.0, "absorption_of_a_small_sphere_in_water_um2_per_um3": {"400 to 700 nm": 17, "700 to 1350 nm": 6.4}, "mean_interband_ε2_from_800_to_2500_nm": 16}, "structure": {"cell": {"a": 3.08, "b": 4.203, "c": 4.226}, "sites": [["Ru", "1a", 0, 0, 0], ["Pd", "1g", 0, 0.5, 0.5], ["Ga", "1f", 0.5, 0.5, 0], ["Al", "1d", 0.5, 0, 0.5]], "relaxed_in": "r²SCAN", "starting_structure": "a calculated one from the Alexandria database"}, "ground_state": {"method": "r²SCAN", "program": "dft", "energy_above_hull_meV_per_atom": 26, "magnetic_order": "none"}, "notes_on_the_results": {"notes": ["The free electrons' plasma energy is 5.01 eV (5.0 along a, 4.9 along b and 5.2 along c). The mean ε₁ first rises through zero at 1.14 eV, but with an ε₂ of 18 that is too damped to count as a plasmon. The lowest zero that is sharp, or has little loss, is the plasmon at 19.53 eV.", "Up to 8 eV, the mean ε₂ of the transitions between bands has local peaks of 21 at 1.7 eV and 10 at 6.6 eV. It is already over 1 at 0.3 eV, the lowest energy that is looked at, so no onset is given. A clear window, in which it stays under 1 just above the plasmon, is looked for only where the plasmon lies under 5 eV.", "At 633 nm, by axis, ε is 7.8 + 21i along a, −5.5 + 15i along b and −5.0 + 16i along c. Depending on the polarisation, it reflects 50% along a, 58% along b and 57% along c, a contrast of 8 points.", "The absorption of a small sphere of it in water has no strong, clear peak between 0.5 and 5 eV, but rises to 48 μm² per μm³ by 5 eV. The sphere's plasmon needs ε₁ near −3.5 and a small ε₂.", "From 3.08 eV to 4.47 eV, ε₁ is negative for one polarisation and positive for another, and that is the widest of several such stretches. But to count as hyperbolic it has to be larger in size than ε₂ in both, and no such range is 0.05 eV wide. Within that stretch it comes nearest at 3.36 eV, where ε is −1.5 + 13i along a, 4.9 + 7.7i along b and 3.4 + 8.8i along c."]}, "run_times": {"this_property": ["r²SCAN single point with independent-particle optics (4 atoms, 980 k-points, 245-point k-mesh for the optics, 54 bands, k·p interpolation between the k-points): 33 s on 4 vCPUs (AMD EPYC)."]}}